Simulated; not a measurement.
{"formula": "Rb2ScSi4O10F", "space_group": "I4/m", "property": "Seebeck coefficient against doping and temperature", "of": {"carriers": "electrons"}, "method": {"name": "Boltzmann equation at a constant relaxation time, on HSE06's bands with spin–orbit coupling, as our own script fitted them to its levels and r²SCAN's", "program": "The DFT code and BoltzTraP2 26.3.1", "known_error": "In our only tests with gaps over 1 eV in r²SCAN, on three oxides and TiCoSb, whose gaps reach 2.2 eV, it fell short of all 14 measured coefficients, typically by a third."}, "notes": ["BoltzTraP2 interpolated the bands from 135 k-points that symmetry leaves distinct, and misses further points near the edges by about 2 meV.", "Each mass is that of one parabolic band with as many electrons and the same conductivity or Seebeck coefficient.", "The values without an axis are for grains of all orientations side by side.", "While one sign of carrier conducts, the coefficient depends on how the relaxation time changes with energy, and not on its length. The second set of values has scattering in proportion to the density of states, which in doped crystals missed measurements by more, nearly always falling short, and sometimes had the wrong sign.", "Doping only moves the Fermi level in the static crystal's bands, which is crude at 10²¹ per cm³. Phonon drag and polarons are left out, and whether the crystal can be so doped or so heated isn't calculated.", "The remaining notes are on the crystal's structure and ground state.", "The gap in r²SCAN is typically 20 to 30% too narrow, by our tests."], "caution": "Some of these results are doubtful; see the notes after them.", "structure": {"cell": {"a": 11.3, "c": 8.328}, "sites": [["Rb", "8h", 0.1866, 0.191, 0], ["Sc", "4e", 0, 0, 0.2572], ["Si", "16i", 0.009, 0.6863, 0.3097], ["O", "8h", 0.1794, 0.4582, 0], ["O", "16i", 0.0006, 0.8164, 0.2415], ["O", "16i", 0.1156, 0.3849, 0.284], ["F", "2a", 0, 0, 0], ["F", "2b", 0, 0, 0.5]], "relaxed_in": "r²SCAN", "starting_structure": "a measured one from the Crystallography Open Database"}, "values": {"net_doping_per_cm3": [1e+18, 1e+19, 1e+20, 1e+21], "seebeck_coefficient_microvolt_per_K": {"300 K": [-405, -218, -68, null], "600 K": [-510, -315, -156, null], "900 K": [-574, -377, -194, null]}, "seebeck_coefficient_with_scattering_by_density_of_states_microvolt_per_K": {"300 K": [-351, -173, -36, null], "600 K": [-469, -279, -154, null], "900 K": [-554, -361, -197, null]}, "seebeck_coefficient_by_axis_microvolt_per_K": {"a": {"300 K": [-404, -217, -72, null], "600 K": [-511, -316, -158, null], "900 K": [-575, -378, -194, null]}, "c": {"300 K": [-406, -219, -61, null], "600 K": [-507, -312, -151, null], "900 K": [-572, -376, -194, null]}}, "conductivity_over_relaxation_time_1e18_per_ohm_m_s": {"300 K": [0.056, 0.56, 5.2, null], "600 K": [0.057, 0.57, 6.0, null], "900 K": [0.062, 0.63, 6.9, null]}, "conductivity_over_relaxation_time_by_axis_1e18_per_ohm_m_s": {"a": {"300 K": [0.055, 0.55, 5.0, null], "600 K": [0.056, 0.56, 5.9, null], "900 K": [0.062, 0.62, 6.8, null]}, "c": {"300 K": [0.058, 0.58, 5.6, null], "600 K": [0.059, 0.59, 6.1, null], "900 K": [0.064, 0.64, 7.0, null]}}, "fermi_level_above_the_conduction_band_bottom_eV": {"300 K": [-0.06, 0.01, 0.15, null], "600 K": [-0.17, -0.04, 0.13, null], "900 K": [-0.3, -0.12, 0.11, null]}, "conductivity_mass_in_electron_masses": {"300 K": [0.5, 0.51, 0.54, null], "600 K": [0.49, 0.49, 0.47, null], "900 K": [0.45, 0.45, 0.41, null]}, "seebeck_mass_in_electron_masses": {"300 K": [0.5, 0.52, 0.5, null], "600 K": [0.57, 0.57, 0.69, null], "900 K": [0.62, 0.63, 0.65, null]}, "highest_power_factor_over_relaxation_time_1e10_W_per_m_K2_s": {"300 K": 9.8, "600 K": 21, "900 K": 30}, "doping_at_that_power_factor_per_cm3": {"300 K": 2e+20, "600 K": 2e+20, "900 K": 2e+20}, "seebeck_coefficient_at_that_power_factor_microvolt_per_K": {"300 K": -79, "600 K": -116, "900 K": -144}, "with_a_coefficient_of_at_least_100_microvolt_per_K": {"highest_power_factor_over_relaxation_time_1e10_W_per_m_K2_s": {"300 K": 3.2}, "doping_at_that_power_factor_per_cm3": {"300 K": 3e+19}, "seebeck_coefficient_at_that_power_factor_microvolt_per_K": {"300 K": -139}}, "gap_of_these_bands_eV": 6.61}, "ground_state": {"method": "r²SCAN", "program": "dft", "energy_above_hull_meV_per_atom": 0, "magnetic_order": "none"}, "notes_on_the_results": {"notes": ["The bands are r²SCAN's, corrected by a fit to HSE06's own levels at 58 k-points. Near the edges the fit misses a point that is left out of it by about 21 meV, on average.", "The bands have a gap of 6.61 eV, against a gap of 5.48 eV in r²SCAN with spin–orbit coupling.", "Within 0.3 eV of their bottom, the conduction bands have minima at Γ (one valley).", "A null Seebeck coefficient at one doping is where the Fermi level would lie over 0.5 eV beyond the gap, which wasn't calculated.", "The highest power factor is sought among the dopings of 10¹⁷ to 10²¹ per cm³ that give the coefficient the carriers' own sign, and leave the Fermi level within 0.5 eV of the gap. At 300 K its coefficient is under 100 μV/K in size, so the carriers' own conduction of heat would leave a poor thermoelectric."]}, "run_times": {"this_property": ["r²SCAN+SOC single point with band energies, 7 runs (36 atoms, 3×3×3 k-mesh): from 10 s (bands at 5 k-points) to 91 s (bands at 46 k-points) on 16 vCPUs, summing to 5.2 min.", "Gaussian-process model of a hybrid's correction to the bands, 5 runs: 1 to 4 s each on 4 vCPUs (Intel Xeon), summing to 11 s.", "HSE06+SOC single point with band energies, 9 runs (36 atoms, 2×2×2 k-mesh, bands at 6 k-points, light settings): 99 s to 2.6 min each on 32 vCPUs (Intel Xeon), summing to 19 min.", "BoltzTraP2, band interpolation and Boltzmann transport (36 atoms, 23 bands, 135 irreducible k-points): 4 s on 4 vCPUs (Intel Xeon).", "BoltzTraP2, band interpolation and search for valleys (36 atoms, 23 bands, 135 irreducible k-points): 2 s on 4 vCPUs (Intel Xeon).", "Together these used 11 vCPU-hours."]}}